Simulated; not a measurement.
{"formula": "ScPd4Al3", "space_group": "R-3m", "property": "orbital make-up of the electronic states", "method": {"name": "r²SCAN, with Löwdin's projections of the states", "program": "our DFT code", "known_error": "In our tests on 61 crystals, our DFT code and VASP agreed within 0.05 eV on a centre and 1 point on a share nine times in ten, but another choice of orbitals often changes a share by 10 to 60% of itself, and typically moves a centre by 0.1 eV, or by 0.3 for an early metal's d and 0.7 for a metal's p."}, "notes": ["Our DFT code projects the states on free atoms' orbitals, made orthogonal by Löwdin's method, and our own script averages over energy, so counts and shares are approximate.", "A shell's centre is the mean energy of the middle 80% of its filled states, over all its element's atoms, and its marks are the means around their 10% and 90% points. Its count includes its share of the bonds, so a formally empty shell has one too.", "Energies are from the Fermi level, and states are counted down to −12 eV, or −17 for Sc 3d and Al 3p. A shell may have gaps between its marks, so its centre is a mean and needn't be a level. Weight in a distant band can pull a mark far out, and the centre too.", "Densities of states are of both spins, and are converged to about 5%, except beside narrow peaks and in dips. Those at the Fermi level are averaged over about 0.1 eV, so beside a steep edge they take in its tail.", "The rest of the states lies in shells that aren't named, such as most elements' outer s, or in no orbital, as between the atoms. Most metals' empty p shells aren't projected on, so their neighbours' counts and shares take in part of that weight.", "The d shell of Sc is wide enough to take in part of the neighbours' states, so its weight in the filled states and at the Fermi level can be too high."], "values": {"filled_shells": {"Sc 3d": {"electrons_per_atom": 1.7, "centre_eV": -3.04, "lower_mark_eV": -5.9, "upper_mark_eV": -0.4}, "Pd 4d": {"electrons_per_atom": 9.3, "centre_eV": -3.99, "lower_mark_eV": -5.6, "upper_mark_eV": -2.4}, "Al 3p": {"electrons_per_atom": 2.3, "centre_eV": -3.86, "lower_mark_eV": -7.2, "upper_mark_eV": -0.7}}, "states_at_the_fermi_level_per_eV_per_atom": 0.39, "mean_states_per_eV_per_atom_in_ranges_from_the_fermi_level": {"−1.5 to 0 eV": 0.4, "−0.3 to 0 eV": 0.35, "0 to 0.3 eV": 0.39, "0 to 1.5 eV": 0.41}, "shares_at_the_fermi_level_percent": {"Al 3p": 34, "Pd 4d": 26, "Sc 3d": 20, "the rest": 20}, "states_at_the_fermi_level_per_eV_per_atom_of_its_element": {"Sc 3d": 0.63, "Pd 4d": 0.2, "Al 3p": 0.36}}, "structure": {"cell": {"a": 4.396, "c": 21.665}, "sites": [["Sc", "3a", 0, 0, 0], ["Pd", "6c", 0, 0, 0.1282], ["Pd", "6c", 0, 0, 0.3814], ["Al", "3b", 0, 0, 0.5], ["Al", "6c", 0, 0, 0.2491]], "relaxed_in": "r²SCAN", "starting_structure": "a calculated one from the Alexandria database"}, "ground_state": {"method": "r²SCAN", "program": "our DFT code", "energy_above_hull_meV_per_atom": 29, "magnetic_order": "none"}, "notes_on_the_results": {"notes": ["Within 1.5 eV of the Fermi level the density of states, per eV and atom and averaged over about 0.1 eV, is highest (0.67) at −1.00 eV. It stays above half of that from −1.23 to +0.83 eV. Within 1.5 eV of the Fermi level it is lowest (0.16) at the lower end of that range."]}, "run_times": {"this_property": ["Our DFT code, r²SCAN single point with density of states (8 atoms, 10×10×10 k-mesh, 18×18×18 k-mesh for the density of states): 20 s on 16 vCPUs (AMD EPYC)."]}}